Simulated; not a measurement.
{"material": "amorphous Si₅₇Al₃₈B₅ oxide", "family": "silicate glasses and oxynitrides", "design": {"base": "Si", "second": "Al", "second_percent": 38, "third": "B", "third_percent": 5, "fourth": null, "fourth_percent": 0, "nitrogen": 0}, "nominal_atomic_percent": {"Al": 13.64, "B": 1.8, "O": 64.09, "Si": 20.47}, "method": "One cell of this glass, which learned potentials quenched from the melt and DFT then relaxed. One cell's values scatter about the glass's. Springs kept the hot anions from pairing. So fast a quench leaves more disorder than a real glass has, and the composition may really crystallise or unmix. VASP then calculated the cells in r²SCAN+rVV10 at one k-point, without spin. A learned potential proposes how the ions follow a strain or a field, and directions in which it slides are pinned. That can leave one cell's modulus a fifth too high. The moduli are Voigt's averages, an upper bound. Neighbours are counted within 1.32 times the cation's usual distance to its three nearest anions, and their means are over the cations. The mean bond length averages each kind of bond's median. The formation energy is from the elements' crystals and molecules, with no correction. The electrons' responses are plain r²SCAN's. The spectrum is of independent electrons on a finer mesh, with the empty bands raised by HSE06's shift. Tauc's line is fitted where α is 30,000 to 200,000 per cm, and no gap is given where it ends well below the cells' lowest transitions. The index is at 633 nm, from ε∞ in a finite field, with that spectrum's dispersion.", "check_against_measurements": {"summary": "Against measurements on dense films and bulk glasses of oxides and oxynitrides, this method's mean error, and its root-mean-square error in a change, were: density 1% low and 5% (45 cases); Young's modulus 18% low and 21% (29 cases); index 1% high and 3% (34 cases); dielectric constant κ 3% low and 37% (76 cases); Tauc gap 13% low and 23% (31 cases, and 1 with no value). Over amorphous materials of all sorts, they were 1% high and 2% for 50 bond lengths, and 1% high and 13% for 53 coordination numbers. No formation energy or thermal conductivity was compared.", "properties": {"density": {"bar": "met", "least_change_taken_as_resolved": "12%"}, "Young's modulus": {"bar": "missed, with an error in a change of 21% (23% among films), against a bar of 11% and 64% for predicting no change", "least_change_taken_as_resolved": "26%"}, "refractive index": {"bar": "missed, with an error in a change of 4.1% among films, against a bar of 3.5% and 19% for predicting no change", "least_change_taken_as_resolved": "7%"}, "dielectric constant κ": {"bar": "missed, with an error in a change of 37% (45% among films), against a bar of 15% and 90% for predicting no change", "least_change_taken_as_resolved": "57%"}, "Tauc gap": {"bar": "missed, with an error in a change of 23%, against a bar of 9% and 39% for predicting no change", "least_change_taken_as_resolved": "26%"}, "mean bond length": {"bar": "missed, with an error in a change of 2.7% among films, against a bar of 2% and 22% for predicting no change", "least_change_taken_as_resolved": "4%"}, "mean coordination number": {"bar": "missed, with an error in a change of 13% (15% among films), against a bar of 10% and 69% for predicting no change", "least_change_taken_as_resolved": "17%"}}}, "atoms_in_the_cell": {"Al": 14, "B": 2, "O": 66, "Si": 21}, "density_g_per_cm3": 2.435, "youngs_modulus_gpa": 77.36, "mean_coordination": 4.081, "mean_bond_length_angstrom": 1.681, "formation_energy_ev_per_atom": -3.019, "bulk_modulus_gpa": 64.763, "shear_modulus_gpa": 29.733, "failures": [], "structure_from_the_learned_potential": {"cubic_cell_side_angstrom": 11.203, "positions_angstrom": {"Al": [[3.275, 3.795, 0.013], [9.863, 11.146, 2.717], [11.08, 6.906, 4.401], [10.317, 5.845, 8.425], [5.741, 4.618, 10.078], [10.813, 4.13, 6.322], [7.312, 7.776, 10.889], [6.017, 0.733, 8.17], [7.186, 0.135, 0.248], [1.588, 4.964, 4.079], [5.596, 9.268, 1.291], [0.724, 8.482, 7.174], [0.146, 1.903, 4.023], [0.326, 10.05, 5.276]], "B": [[1.783, 3.065, 2.495], [10.349, 10.861, 7.924]], "O": [[6.918, 5.353, 7.21], [9.055, 2.585, 9.434], [1.498, 6.672, 3.52], [7.417, 1.498, 7.519], [11.073, 0.062, 4.16], [5.733, 4.359, 3.716], [8.057, 4.52, 4.919], [2.269, 8.269, 7.856], [0.011, 10.195, 7.058], [7.691, 7.865, 3.656], [5.861, 10.306, 7.718], [4.584, 1.659, 7.948], [4.351, 5.288, 11.107], [11.117, 8.266, 5.51], [7.75, 5.504, 2.515], [0.349, 5.399, 5.268], [8.527, 10.376, 3.392], [1.187, 8.597, 1.869], [2.629, 3.313, 1.525], [8.487, 0.962, 1.043], [10.104, 1.775, 2.722], [6.937, 9.606, 0.129], [2.183, 5.89, 8.672], [1.975, 9.631, 5.562], [0.04, 2.71, 5.493], [7.033, 9.75, 5.381], [4.485, 6.723, 7.724], [9.964, 6.818, 3.146], [0.777, 3.834, 2.985], [6.37, 6.435, 9.566], [10.62, 10.418, 1.395], [6.643, 7.903, 7.173], [9.055, 3.379, 6.955], [0.296, 4.475, 7.969], [3.571, 11.092, 4.307], [3.167, 4.437, 4.335], [7.261, 4.079, 10.643], [3.17, 6.862, 1.48], [5.022, 4.189, 8.558], [9.988, 0.924, 7.628], [4.894, 3.355, 5.983], [7.792, 2.944, 2.762], [6.368, 0.889, 9.948], [9.534, 5.676, 6.815], [5.712, 0.703, 1.056], [3.584, 7.578, 10.076], [3.283, 8.568, 3.53], [3.73, 0.514, 10.492], [5.992, 9.664, 2.904], [2.026, 3.712, 10.028], [10.776, 7.619, 8.361], [9.558, 5.177, 9.794], [1.612, 10.34, 11.15], [4.566, 9.041, 5.782], [8.362, 7.465, 1.045], [4.381, 2.194, 3.583], [4.767, 2.909, 10.891], [2.722, 3.539, 7.449], [3.961, 9.468, 0.78], [3.077, 0.458, 1.774], [5.642, 7.524, 0.649], [10.965, 8.516, 10.803], [1.849, 1.867, 3.323], [9.456, 3.44, 0.671], [8.529, 8.028, 9.632], [9.947, 10.166, 9.022]], "Si": [[8.203, 4.773, 6.486], [4.186, 6.912, 0.217], [7.315, 4.323, 3.47], [0.466, 9.473, 0.704], [6.008, 9.27, 6.531], [4.516, 3.583, 4.433], [4.34, 3.17, 7.51], [8.902, 2.368, 1.736], [8.826, 3.882, 10.425], [3.168, 7.156, 8.563], [5.07, 1.329, 10.912], [8.827, 2.034, 7.94], [7.302, 9.435, 3.81], [2.335, 7.719, 2.554], [9.984, 8.604, 9.534], [3.343, 1.031, 3.228], [8.471, 6.96, 2.548], [6.098, 6.6, 7.946], [3.402, 9.561, 4.816], [3.09, 10.755, 0.429], [1.864, 4.32, 8.566]]}}, "structure_relaxed_by_dft": {"cubic_cell_side_angstrom": 11.172, "positions_angstrom": {"Al": [[3.257, 3.784, 0.014], [9.834, 11.125, 2.703], [11.036, 6.886, 4.397], [10.288, 5.843, 8.403], [5.715, 4.587, 10.065], [10.784, 4.111, 6.308], [7.286, 7.751, 10.846], [5.999, 0.727, 8.147], [7.166, 0.133, 0.243], [1.577, 4.955, 4.071], [5.584, 9.232, 1.287], [0.731, 8.468, 7.142], [0.145, 1.895, 4.015], [0.317, 10.026, 5.259]], "B": [[1.781, 3.046, 2.49], [10.336, 10.844, 7.914]], "O": [[6.897, 5.319, 7.198], [9.032, 2.593, 9.408], [1.488, 6.657, 3.522], [7.391, 1.5, 7.494], [11.042, 0.06, 4.134], [5.713, 4.369, 3.697], [8.045, 4.523, 4.889], [2.271, 8.25, 7.826], [0.015, 10.173, 7.04], [7.676, 7.839, 3.653], [5.848, 10.262, 7.72], [4.564, 1.648, 7.926], [4.325, 5.273, 11.07], [11.067, 8.248, 5.493], [7.729, 5.495, 2.484], [0.338, 5.38, 5.256], [8.503, 10.35, 3.376], [1.176, 8.595, 1.884], [2.632, 3.29, 1.525], [8.462, 0.966, 1.031], [10.076, 1.777, 2.716], [6.909, 9.577, 0.118], [2.177, 5.869, 8.674], [1.963, 9.588, 5.54], [0.053, 2.692, 5.491], [7.016, 9.732, 5.374], [4.469, 6.689, 7.695], [9.948, 6.799, 3.117], [0.774, 3.819, 2.981], [6.348, 6.416, 9.552], [10.576, 10.4, 1.371], [6.633, 7.864, 7.15], [9.032, 3.378, 6.928], [0.288, 4.466, 7.95], [3.586, 11.055, 4.308], [3.153, 4.426, 4.329], [7.238, 4.067, 10.631], [3.137, 6.838, 1.469], [5.01, 4.176, 8.536], [9.969, 0.936, 7.619], [4.895, 3.349, 5.966], [7.759, 2.935, 2.75], [6.354, 0.884, 9.918], [9.51, 5.678, 6.795], [5.694, 0.701, 1.059], [3.588, 7.571, 10.045], [3.292, 8.537, 3.518], [3.716, 0.522, 10.462], [5.971, 9.632, 2.9], [2.007, 3.674, 10.005], [10.758, 7.607, 8.332], [9.528, 5.185, 9.775], [1.604, 10.302, 11.105], [4.558, 8.998, 5.778], [8.346, 7.466, 1.03], [4.376, 2.188, 3.571], [4.762, 2.912, 10.857], [2.712, 3.533, 7.424], [3.954, 9.434, 0.768], [3.057, 0.436, 1.776], [5.628, 7.491, 0.664], [10.935, 8.467, 10.778], [1.846, 1.846, 3.324], [9.447, 3.445, 0.675], [8.497, 8.006, 9.585], [9.927, 10.145, 9.01]], "Si": [[8.184, 4.772, 6.457], [4.169, 6.895, 0.219], [7.292, 4.321, 3.447], [0.456, 9.445, 0.699], [5.999, 9.234, 6.523], [4.507, 3.581, 4.419], [4.327, 3.161, 7.486], [8.88, 2.369, 1.73], [8.806, 3.884, 10.403], [3.159, 7.136, 8.539], [5.058, 1.331, 10.882], [8.805, 2.037, 7.915], [7.282, 9.411, 3.805], [2.321, 7.7, 2.555], [9.957, 8.577, 9.504], [3.341, 1.018, 3.224], [8.454, 6.947, 2.528], [6.08, 6.565, 7.928], [3.4, 9.524, 4.81], [3.079, 10.718, 0.421], [1.849, 4.303, 8.548]]}}, "run_times": ["melt and quench on the learned potential PET-MAD-S 1.6 (with VASP's single points, to correct its pressure), 6 runs (103 atoms): 2,773 to 6,053 s each on 4 vCPUs (AMD EPYC, Intel Xeon).", "r²SCAN+rVV10 relaxation in VASP, 6 runs (103 atoms): 234 to 456 s each on 16 vCPUs (AMD EPYC, Intel Xeon).", "r²SCAN response to a field in VASP, 4 runs (103 atoms): 861 to 1,217 s each on 16 vCPUs (AMD EPYC).", "r²SCAN+rVV10 force constants in VASP, 4 runs (103 atoms): 351 to 691 s each on 16 vCPUs (AMD EPYC, Intel Xeon).", "r²SCAN+rVV10 elastic constants in VASP, 6 runs (103 atoms): 544 to 913 s each on 16 vCPUs (AMD EPYC).", "HSE06 levels in VASP, 4 runs (103 atoms): 91 to 144 s each on 16 vCPUs (AMD EPYC, Intel Xeon).", "r²SCAN optical spectrum in VASP, 4 runs (103 atoms): 426 to 821 s each on 16 vCPUs (AMD EPYC).", "r²SCAN response to a field in VASP (again, by damped steps, as the Born charges had missed their sum rule), 2 runs (103 atoms): 1,517 to 1,586 s each on 16 vCPUs (AMD EPYC)."]}